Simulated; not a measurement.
{"formula": "Y3RhAu2Zn3", "space_group": "P-62m", "property": "relaxed structure and formation energy", "method": {"name": "r²SCAN", "program": "our DFT code", "known_error": "On alloys and other crystals with few anions or none in our tests, it missed measured formation enthalpies by 0.05 eV per atom and volumes by 1.5% on average. Its competing phases and elements may have used any of our builds. Put on one zero, their energies agreed within 0.13 meV per atom in nine of ten, but about one magnetic run in fifty ended in another state."}, "notes": ["A learned potential took the relaxation's first steps, and DFT finished it. No distortion of lower symmetry was looked for, except any that an order of spins or orbitals brings, so the crystal may be unstable against one.", "The values with spin–orbit coupling rest on a further run, with no atom moved. All the others leave it out. In our tests on six compounds, our DFT code and VASP differed by 0.01 eV per atom on average in the coupling's effect on the formation energy.", "The hull is built from a list of measured and predicted phases of these elements, in the same method. Most of those were relaxed by a learned potential and then loosely by DFT, which in a few left the potential's cell as it was.", "In our tests the cohesive energies of 22 transition metals missed by 0.4 eV per atom on average, and a compound carries its elements' errors in proportion.", "The states at the Fermi level are averaged over about 0.1 eV.", "The formation energy is relative to hcp Y (ferromagnetic in r²SCAN, unlike the real metal; the moments lower that metal by about 40 meV per Y atom), fcc Rh, fcc Au and hcp Zn.", "Our list of phases has no other structure of this formula, so none was compared."], "structure": {"cell": {"a": 7.22, "c": 4.009}, "sites": [["Y", "3f", 0.3968, 0, 0], ["Rh", "1a", 0, 0, 0], ["Au", "2d", "1/3", "2/3", 0.5], ["Zn", "3g", 0.7661, 0, 0.5]], "relaxed_in": "r²SCAN", "before_relaxation": {"source": "a calculated one from the Open Quantum Materials Database", "space_group": "P-62m", "cell": {"a": 7.288, "c": 4.017}, "sites": [["Y", "3f", 0.3958, 0, 0], ["Rh", "1a", 0, 0, 0], ["Au", "2d", "1/3", "2/3", 0.5], ["Zn", "3g", 0.7628, 0, 0.5]]}}, "values": {"formation_energy_eV_per_atom": -0.729, "energy_above_hull_meV_per_atom": 21, "cohesive_energy_eV_per_atom": 3.96, "band_gap_eV": 0.0, "states_at_fermi_level_per_eV_per_atom": 0.77, "unenhanced_sommerfeld_coefficient_mJ_per_K2_per_mol_of_atoms": 1.82, "density_g_per_cm3": 8.8, "volume_Å3_per_atom": 20.11, "magnetic_order": "none", "formation_energy_with_spin_orbit_eV_per_atom": -0.748, "band_gap_with_spin_orbit_eV": 0.0, "states_at_fermi_level_with_spin_orbit_per_eV_per_atom": 0.75, "dimensions_of_bonding": 3, "is_polar": false, "nearest_neighbours_Å": {"Rh–Zn": 2.62, "Au–Zn": 2.83, "Y–Rh": 2.86}, "neighbours": {"Y": "1 Rh at 2.86 Å, 4 Au at 2.99 Å and 6 Zn (4 at 3.20 and 2 at 3.34 Å)", "Rh": "6 Zn at 2.62 Å and 3 Y at 2.86 Å", "Au": "3 Zn at 2.83 Å and 6 Y at 2.99 Å", "Zn": "2 Rh at 2.62 Å, 2 Au at 2.83 Å, 2 Zn at 2.93 Å and 6 Y (4 at 3.20 and 2 at 3.34 Å)"}, "shortest_distances_of_other_pairs_Å": {"Y–Y": 3.83}, "lowest_mixture_of_other_formulas": [{"formula": "YAuZn", "space_group": "Pnma", "share_of_atoms": 0.667, "formation_energy_eV_per_atom": -0.749, "structure_is_by_analogy": true}, {"formula": "YRhZn", "space_group": "Pnma", "share_of_atoms": 0.333, "formation_energy_eV_per_atom": -0.753, "structure_is_from": "the Materials Project"}], "energy_above_that_mixture_meV_per_atom": 21}, "notes_on_the_results": {"notes": ["No lower state came from starting with parallel or opposed spins."]}, "run_times": {"relaxation_and_ground_state": ["The learned potential PET-MAD, first guess at the structure, which DFT may not use (9 atoms): 13 s on 4 vCPUs (AMD EPYC).", "Our DFT code, r²SCAN single point, 12 runs: from 10 s (9 atoms, 250 k-points, light settings) to 49 s (18 atoms, 5×5×5 k-mesh, spin-polarised, light settings) on 4 vCPUs (AMD EPYC), summing to 5.0 min.", "Our DFT code, r²SCAN single point (18 atoms, 180 k-points, spin-polarised, light settings): 28 s on 16 vCPUs (AMD EPYC).", "Our DFT code, r²SCAN relaxation (9 atoms, 250 k-points, 4 steps): 24 s on 4 vCPUs (AMD EPYC).", "Our DFT code, r²SCAN relaxation (9 atoms, 637 k-points, 5 steps): 11 s on 16 vCPUs (AMD EPYC).", "Our DFT code, r²SCAN single point with band energies (9 atoms, 360 k-points, bands at 120 k-points): 11 s on 16 vCPUs (AMD EPYC).", "Our DFT code, r²SCAN single point with density of states (9 atoms, 112 k-points, 896-point k-mesh for the density of states): 22 s on 4 vCPUs (AMD EPYC).", "Our DFT code, r²SCAN+SOC single point with density of states (9 atoms, 112 k-points, 896-point k-mesh for the density of states): 22 s on 16 vCPUs (AMD EPYC).", "Together these used 43 vCPU-minutes."]}}